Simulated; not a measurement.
{"formula": "Ag5GeTe6", "space_group": "C2/m", "property": "electric field gradients and quadrupole couplings", "method": {"name": "r²SCAN+rVV10", "program": "dft", "known_error": "In our tests on 74 crystals, 83 quadrupole couplings of various elements lay typically 10% from the measured ones, and within 25% four times in five, though small ones can be far off."}, "notes": ["The gradients are for atoms at rest. Vzz is the tensor's principal value of largest size. A coupling is the size of eQVzz/h, for the isotope's tabulated quadrupole moment Q (Stone, IAEA, INDC(NDS)-0833, 2021). A site's number counts its element's sites in the structure's order.", "Spin–orbit coupling is left out, which can move the gradients at and beside Te. In our tests it moved some heavy elements' by next to nothing, and Bi's in Bi₂Se₃ by over half."], "values": {"sites": {"Ag1": {"Vzz_1e21_V_per_m2": 1.03, "asymmetry": 0.49}, "Ag2": {"Vzz_1e21_V_per_m2": -3.31, "asymmetry": 0.01}, "Ag3": {"Vzz_1e21_V_per_m2": 2.47, "asymmetry": 0.24}, "Ge": {"Vzz_1e21_V_per_m2": 0.78, "asymmetry": 0.5, "Vzz_axis": "towards a neighbouring Te", "isotope": "73Ge", "quadrupole_coupling_size_MHz": 3.68, "highest_NQR_line_MHz": 0.601}, "Te1": {"Vzz_1e21_V_per_m2": -4.13, "asymmetry": 0.65}, "Te2": {"Vzz_1e21_V_per_m2": 6.93, "asymmetry": 0.25}}}, "structure": {"cell": {"a": 7.144, "b": 12.307, "c": 7.114, "beta": 110.17}, "sites": [["Ag", "2a", 0, 0, 0], ["Ag", "4g", 0, 0.3402, 0], ["Ag", "4h", 0, 0.1707, 0.5], ["Ge", "2d", 0, 0.5, 0.5], ["Te", "4i", 0.2397, 0, 0.7317], ["Te", "8j", 0.2379, 0.3352, 0.7574]], "relaxed_in": "r²SCAN+rVV10", "starting_structure": "a calculated one from the Alexandria database"}, "ground_state": {"method": "r²SCAN+rVV10", "program": "dft", "energy_above_hull_meV_per_atom": 32, "magnetic_order": "none"}, "notes_on_the_results": {"notes": ["By Löwdin's projections, Ge's p orbital along the axis of Vzz holds 0.78 electrons, and the two across it 0.79 each on average. These counts move charge from anions to cations, so they compare only between sites with like neighbours, and to about 0.03 electron. In our tests an imbalance of under 0.2 electron followed the gradient poorly.", "At Ag1, Ag2, Ag3, Te1 and Te2, a coarser mesh of k-points may change the gradient by up to a quarter, or by 0.04 × 10²¹ V/m² where it is small."]}, "run_times": {"this_property": ["r²SCAN+rVV10 single point with electric field gradients, 2 runs (12 atoms): 17 s (288 k-points) and 38 s (9×9×9 k-mesh) on 16 vCPUs (Intel Xeon).", "r²SCAN+rVV10 single point (12 atoms, 288 k-points): 49 s on 16 vCPUs (Intel Xeon).", "Together these used 28 vCPU-minutes."]}}